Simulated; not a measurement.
{"material": "amorphous La₀.₈Zr₀.₂O₁.₆ on monolayer MoTe₂", "family": "amorphous insulators on monolayer channels", "design": {"channel": "MoTe2", "host": "La", "guest": "Zr", "share": 0.2, "nitrogen": 0}, "what": "band alignment of amorphous La₀.₈Zr₀.₂O₁.₆ and monolayer MoTe₂, as the mean of 16 stacks", "method": "A stack is periodic, with one perfect trigonal prismatic sheet of 12 formula units between the two faces of a film of the insulator. The film was melted and quenched alone by the learned potential PET-MAD, with every mass set to 25 u, and four hydrogens on each face, which extra anions balance (two H₂O in an oxide). Restraints kept it within 21 Å, the anions apart, and each hydrogen on an anion near its face. That potential, with D3's dispersion, laid the sheet on the film and set the stack's height. Then r²SCAN+rVV10 relaxed its atoms for up to about eight steps at Γ, and r²SCAN at one other k-point lined up the sheet and the film's middle by the potentials at their atoms. The insulator's edges are medians over 6 cells of the glass alone, which PET-MAD quenched and r²SCAN relaxed. They are from PBE0 with 1/ε∞ of exact exchange, in one snapshot of PET-MAD's zero-point and 300 K vibrations. The sheet is cut from the 2H crystal, as r²SCAN+rVV10 relaxes that. Its edges are the free sheet's in HSE06, each moved as spin–orbit coupling moves r²SCAN's. The code is our DFT code, but for the crystal, the spin–orbit shifts and the glass's ε∞, which are VASP's. The optical permittivity is from r²SCAN in VASP.", "check_against_measurements": {"summary": "This method failed its check, against 20 barriers for holes by photoemission on MoS₂ and WS₂ of one or more layers. A change of insulator was 1.31 eV off (root mean square), where 0.5 was allowed and predicting no change gives 1.28. The values were 1.0 eV off, and the worst, one each of TiO₂ and ZnO, 2.5 eV. Three changes of channel on silica were 0.95 eV off, against 0.57. Six conduction edges by internal photoemission were from 0.4 eV too low to 1.4 eV too high. These figures are from before hydrogen was tethered to the anions in the melt. The channel's gap, which the barrier for electrons subtracts, is unchecked, as are the density, the permittivity and the bonds.", "properties": {}}, "caveats": ["The barriers rest on the dipoles of the film's faces, which the potential and the assumed amount of hydrogen set, and the standard errors leave that out. The potential feels no long-range field, and nothing keeps a film unpolarised. So a stack's barriers are for the film's middle, between faces whose own can differ by 2 eV. An insulator that is grown on a sheet may meet it quite differently, and its screening of the sheet's gap isn't included.", "A stack has a gap if r²SCAN gives it over 0.3 eV at its one k-point. The others are averaged in, and the mean is unsound if they are the majority.", "By our own rule, a cell is partly crystallised if its cations' strongest Bragg peak is over half a perfect crystal's. Glassy ones have 0.15 to 0.4 of it, and some lie between.", "The hybrid's gaps of these glasses can miss those of real films by about 2 eV either way. Silica's is 9.9 eV against a measured 8.9 (Afanas'ev and Stesmans, 2000).", "The quick quench leaves defects in some films, such as molecules of water, or silicon with under four anions."], "percent_of_stacks_with_a_gap": 100.0, "channel_gap_ev": 1.373, "values": {"electron_barrier_ev": 3.114, "hole_barrier_ev": 0.988, "insulator_gap_ev": 5.475, "density_g_cm3": 6.028, "optical_permittivity": 4.279}, "standard_errors_of_sampling": {"electron_barrier_ev": 0.08, "hole_barrier_ev": 0.078, "insulator_gap_ev": 0.035, "density_g_cm3": 0.033, "optical_permittivity": 0.029}, "standard_deviation_between_stacks_ev": 0.305, "with_the_glass_edges_from": {"r2scan": {"electron_barrier_ev": 2.499, "hole_barrier_ev": 0.141}, "hse06": {"electron_barrier_ev": 2.835, "hole_barrier_ev": 0.816}, "dielectric_dependent_pbe0_at_rest": {"electron_barrier_ev": 3.145, "hole_barrier_ev": 1.117}}, "partly_crystallised_but_counted_with_the_rest": {"stacks": "3 of 16", "cells_of_the_glass": "2 of 6"}, "estimate_for_four_sheets": {"how": "No such stack was calculated. Four free sheets' edges are placed by the potentials at their outermost sheet's atoms, in the monolayer's line-up. They are from a 6×6 k-mesh, which can widen the gap by about 0.1 eV.", "electron_barrier_ev": 3.134, "hole_barrier_ev": 0.981, "channel_gap_ev": 1.36}, "definitions": "The barrier for holes is the channel's valence edge less the insulator's, and that for electrons is the insulator's conduction edge less the channel's. By our own rule, the glass's valence edge passes over one filled level for every 20 anions, which in oxides usually puts it 0.2 to 0.7 eV under the highest, and with nitrogen can put it further. Its conduction edge passes over up to as many empty levels that are spread over fewer than ten atoms.", "run_times": ["r²SCAN and HSE06 on the channel in our DFT code, 2 runs (3 to 12 atoms): 17 to 235 s each on 16 vCPUs (AMD EPYC, Intel Xeon).", "melt, quench and vibrations of the glass with PET-MAD, 6 runs (91 atoms): 1,679 to 1,784 s each on 4 vCPUs (AMD EPYC).", "r²SCAN relaxation of the glass in our DFT code, 6 runs (91 atoms): 136 to 759 s each on 16 vCPUs (AMD EPYC, Intel Xeon).", "levels of the glass in our DFT code, once with HSE06 and twice with dielectric-dependent PBE0, 6 runs (91 atoms): 269 to 463 s each on 16 vCPUs (AMD EPYC, Intel Xeon).", "melt and quench of the film with PET-MAD, 16 runs (142 atoms): 1,518 to 3,290 s each on 4 vCPUs (AMD EPYC).", "relaxation of the sheet on the film with PET-MAD and D3, 16 runs (178 atoms): 499 to 739 s each on 4 vCPUs (AMD EPYC).", "r²SCAN+rVV10 relaxation of the stack in our DFT code, 16 runs (178 atoms): 115 to 653 s each on 16 vCPUs (AMD EPYC, Intel Xeon)."]}